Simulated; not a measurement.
{"formula": "Nb2O2F3", "space_group": "C2/c", "property": "thermal expansion", "method": {"name": "the quasi-harmonic approximation to first order (Grüneisen's relation), by finite displacements in r²SCAN", "program": "The DFT code for the forces and stresses, with our own scripts for the phonons and their sums", "known_error": "In our test of r²SCAN on 31 insulators without moments, mostly simple and all bonded in three dimensions, the mean coefficient near 300 K was typically 9% from the measured one, and nine in ten were within 20%, while the seven whose axes were compared, all uniaxial, were typically 1 × 10⁻⁶/K off along an axis and 4 at worst, which a crystal that expands more may exceed."}, "notes": ["The phonons are frozen waves at one special wavevector, in a supercell of 56 atoms, with the crystal pulled and pushed by up to 0.8%.", "The modes and the stiffness are kept as at 0 K, so above 300 K a real crystal's coefficient usually rises further than these do.", "The full quasi-harmonic approximation, which lets the crystal soften as it swells and here, as a simplification, takes each frequency as a straight line in the strain, tends to overshoot in insulators.", "The listed modes are at the volume of 0 K, and their Grüneisen parameters are for pressure from all sides. A single mode's is less sure than a group's, above all at a low frequency.", "Left out are defects, melting and other changes of phase, and any anharmonicity beyond the modes' shift with strain.", "The spins are held in their order of 0 K at every temperature, so the change of volume as that order is lost, as in Invar, is left out too, as is their heat capacity.", "Heat's excitation of an ion's low-lying d or f levels isn't calculated, so where such levels are unequally filled the axes can be far off.", "A mean coefficient is over the directions, and at one temperature unless a range is named. The bulk moduli are Reuss's bound. Those at 0 and 300 K are the static lattice's at those temperatures' volumes, so they have only the softening that comes from swelling. The modes are grouped by frequency, and their Grüneisen parameters are weighted by heat capacity. Those, the thermal pressures and any compliances are at the volume of 0 K with zero-point motion, and the mean coefficient is the thermal pressure over three times the modulus there.", "Wavevectors q are in the reciprocal axes of the conventional cell.", "The remaining notes are on the crystal's structure and ground state.", "r²SCAN can choose the wrong magnetic order, or give one to a crystal that really has none."], "caution": "Some of these results are doubtful; see the notes after them.", "values": {"mean_linear_expansion_at_300_K_1e-6_per_K": 3.1, "expansion_by_axis_at_300_K_1e-6_per_K": {"a": 3.5, "b": -0.4, "c": 2.7}, "principal_expansions_at_300_K_1e-6_per_K": [-0.4, -0.1, 9.8], "mean_linear_expansion_by_temperature_1e-6_per_K": {"100 K": -0.2, "200 K": 1.8, "300 K": 3.1, "400 K": 3.8, "500 K": 4.1, "700 K": 4.5, "1000 K": 4.7, "1300 K": 4.8}, "mean_linear_expansion_from_300_to_1000_K_1e-6_per_K": 4.3, "fully_quasi_harmonic_expansion_at_300_K_1e-6_per_K": 3.1, "mean_gruneisen_parameter_at_300_K": 0.36, "mean_frequency_by_third_of_the_modes_cm-1": {"lowest": 158, "middle": 309, "highest": 497}, "gruneisen_parameter_by_third_of_the_modes": {"lowest": -0.2, "middle": 0.4, "highest": 1.1}, "part_of_mean_expansion_by_third_of_the_modes_1e-6_per_K": {"lowest": -0.6, "middle": 1.1, "highest": 2.6}, "thermal_pressure_at_300_K_MPa_per_K": 0.93, "zero_point_swelling_percent_of_volume": 0.55, "volume_at_300_K_Å3_per_atom": 12.99, "density_at_300_K_g_per_cm3": 5.02, "static_bulk_modulus_GPa": 102, "bulk_modulus_at_0_K_GPa": 101, "bulk_modulus_at_300_K_GPa": 100, "heat_capacity_at_constant_pressure_at_300_K_J_per_K_mol_atoms": 20.2, "specific_heat_at_300_K_J_per_g_K": 0.513, "calculated_wavevectors": [{"at": "q = (0, 1/2, 1/2)", "modes_as_cm-1_and_gruneisen_parameter": [[78, -1.3], [78, -1.3], [122, -0.4], [122, -0.4], [144, -0.2], [144, -0.2], [155, -0.1], [155, -0.1], [176, 0.22], [176, 0.22], [206, 0.27], [206, 0.27], [222, 0.36], [222, 0.36], [235, 0.04], [235, 0.04], [268, 0.23], [268, 0.23], [278, 0.19], [278, 0.19], [299, 0.13], [299, 0.13], [327, 0.69], [327, 0.69], [372, 0.52], [372, 0.52], [383, 0.96], [383, 0.96], [405, 0.92], [405, 0.92], [410, 0.95], [410, 0.95], [428, 1.02], [428, 1.02], [432, 0.92], [432, 0.92], [454, 1.61], [454, 1.61], [618, 1.63], [618, 1.63], [731, 1.21], [731, 1.21]]}]}, "measured": ["Measured: volume 12.79 Å³/atom (296 K, diffraction)."], "structure": {"cell": {"a": 12.983, "b": 5.188, "c": 5.721, "beta": 110.3}, "sites": [["Nb", "8f", 0.1599, 0.2453, 0.3134], ["O", "8f", 0.2008, 0.0409, 0.6402], ["F", "4e", 0, 0.1087, 0.25], ["F", "8f", 0.103, 0.4501, 0.9707]], "relaxed_in": "r²SCAN", "starting_structure": "a measured one from the Crystallography Open Database"}, "ground_state": {"method": "r²SCAN", "program": "dft", "energy_above_hull_meV_per_atom": 0, "magnetic_order": "antiferromagnetic", "kind_of_order_is_decided_in_this_method": false}, "notes_on_the_results": {"notes": ["The wavevectors were chosen by the learned potential PET-OMat, which gives 4.5 × 10⁻⁶/K for the mean coefficient at 300 K, on a structure that the potential relaxed and DFT didn't. DFT's coefficient is far from that, so how much is missed by sampling so few wavevectors isn't known.", "The Grüneisen parameter of each group of modes may be off by 0.4 or more.", "Modes with a negative Grüneisen parameter, which stiffen as the crystal swells, take 1.0 × 10⁻⁶/K from the mean coefficient, which is 25% of what the rest adds. They lie at 98 cm⁻¹ on average, with 67% of their kinetic energy on Nb.", "In so low a symmetry the expansion's principal directions needn't be the cell's axes. That of the lowest coefficient lies at 90° to a, 0° to b and 90° to c, and that of the highest at 53° to a, 90° to b and 58° to c. At the rate that holds at 300 K, β changes by −0.53° for each 1000 K.", "In DFT the crystal has no imaginary mode at the wavevectors that were calculated for these numbers, near the volume that zero-point motion gives it. It is stable throughout the zone in the learned potential PET-OMat, on a structure that the potential relaxed and DFT didn't.", "A separate calculation of its harmonic spectrum, by frozen waves, found no imaginary mode at its own wavevectors.", "The remaining notes are on the crystal's structure and ground state.", "The magnetic order is undecided, since the lowest states are too close to rank with confidence.", "The gap depends on the order: in r²SCAN and on the same k-points, another state, with a net moment of 1.0 μB per formula unit, has a gap that is 0.07 eV narrower.", "In r²SCAN, a gap as narrow as this crystal's is often half the real one, or less."]}, "run_times": {"this_property": ["The learned potential PET-OMat, relaxation, and quasi-harmonic phonons in supercells (14-atom unit cell): 2.8 min on 4 vCPUs (AMD EPYC).", "r²SCAN single point, 140 runs (spin-polarised): from 11 s (28 atoms, 144 k-points) to 4.7 min (56 atoms, 90 k-points) on 16 vCPUs, summing to 4.7 h.", "Together these used 75 vCPU-hours."]}}